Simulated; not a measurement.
{"formula": "Bi3InO6", "space_group": "R-3", "property": "point defect", "of": {"defect": "Sn on Bi's site"}, "method": {"name": "r²SCAN supercell at one k-point, searched from several starting structures in PBEsol, relaxed in VASP, given its energies by single points in our DFT code, corrected for its size, and set against HSE06's band edges", "program": "VASP 6.6.1 for the supercells' structures, with our DFT code for their energies, our DFT code for the band edges and the permittivity, and pydefect 0.10.1 for the correction", "known_error": "Twenty donors' levels were 0.15 eV from measured ones on average, but the seven deeper than 0.1 eV were 0.4 off and the worst 1.4; formation energies were 0.5 eV off for Schottky and Frenkel pairs, nearly all in halides, and a like calculation of neutral oxygen vacancies was 0.8 eV off. All those tests but the oxygen vacancies' had VASP's energies for the supercells, and not our DFT code's. The cells weren't relaxed again in our DFT code, which would usually change the energies only slightly."}, "notes": ["Charges from +1 to −1 were calculated, in a supercell of 60 atoms whose images lie 10.3 Å apart. There, at one mean-value k-point, away from Γ, VASP relaxed ten defect structures with PBEsol, and then, with r²SCAN, the best at each charge that the defect held. A relaxation stops, often at its first step in the second functional, once it is predicted to gain under 4 meV more in the first or 8 meV in the second, and that gain is counted. One that runs out of steps may have up to 50 meV left. The size correction (after Kumagai and Oba) uses a static permittivity of 15 to 28 by axis.", "Only the nearest neighbours are listed, so longer bonds may be left out. In such a compound of Bi, HSE06's gap may be too wide as well as too narrow, and the levels' depths err with it. The edges' error also passes into the formation energies of charged states, and of those with a shallow or localised carrier.", "The remaining notes are on the crystal's structure and ground state.", "With spin–orbit coupling a gap in r²SCAN is usually too narrow, so it needn't be nearer the real one than the gap without."], "caution": "Some of these results are doubtful; see the notes after them.", "structure": {"cell": {"a": 10.327, "c": 10.749}, "sites": [["Bi", "18f", 0.05, 0.2571, 0.2031], ["In", "3a", 0, 0, 0], ["In", "3b", 0, 0, 0.5], ["O", "18f", 0.0202, 0.1725, 0.8715], ["O", "18f", 0.0562, 0.2017, 0.3936]], "relaxed_in": "r²SCAN", "starting_structure": "a calculated one from the Alexandria database"}, "values": {"host_band_gap_eV": 3.38, "stable_charges": [1, -1], "transition_levels": [{"charges": "+1/-1", "above_valence_band_eV": 2.23, "below_conduction_band_eV": 1.15}], "formation_energy_with_fermi_level_at_valence_band_top_eV": {"+1": -0.86, "-1": 3.6}, "formation_energy_with_fermi_level_in_mid_gap_eV": 0.83, "growth_for_these_energies": {"favours_the_defect": "most", "chemical_potentials_from_elements_at_0_K_eV": {"Sn": -1.5, "Bi": 0.0}, "in_equilibrium_with": ["the phases into which the crystal would decompose, in its place", "elemental Bi", "solid Bi₂O₃ from the Materials Project", "solid Bi₂Sn₂O₇ from OQMD"]}}, "ground_state": {"method": "r²SCAN", "program": "our DFT code", "energy_above_hull_meV_per_atom": 59, "magnetic_order": "none"}, "notes_on_the_results": {"notes": ["Aligned by the mean electrostatic potential, HSE06's valence-band top lies 0.45 eV below r²SCAN's, and its conduction-band bottom 0.21 eV above r²SCAN's, whose gap is 2.72 eV with the supercell's settings. These values leave out spin–orbit coupling, which narrows the ground state's gap by 0.23 eV. Unless it is said below, a deep level stays put while those edges move, so its depth changes by that edge's shift.", "The formation energies and levels are from single points in our DFT code with r²SCAN, at the same k-point, on the structures that VASP relaxed: the perfect cell's and the defect's at charges of +1, 0 and −1, and also as the trapped electron distorts it. The elements' energies are our DFT code's too, as the chemical potentials are. The structures, the spins and the orbitals that decide which states count are VASP's. So are r²SCAN's own gap and band edges above.", "The level (+1/−1) takes more than one electron at once (negative U), and there the charge 0 lies 0.22 eV higher with its electron self-trapped (and its self-interaction taken out).", "At a charge of −1, it has 3 O at 2.11 to 2.25 Å, where Bi had 4 O at 2.14 to 2.42 Å (of which 1 O is now 3.05 Å away). At a charge of +1, it has 6 O at 2.06 to 2.29 Å, where Bi had 4 O at 2.14 to 2.42 Å.", "These energies put the crystal 59 meV per atom above its competing phases of other formulas, so it is taken as level with them, which narrows the chemical potentials' range or fixes them.", "These further numbers aren't settled. The distortion that traps the electron costs 1.43 eV, so that its light would peak at 1.02 eV.", "With the Fermi level at the valence-band top, the formation energy is 1.59 eV at a charge of 0. By these runs that charge is never stable.", "O₂ is taken as no richer than at 1000 K and 1 bar, and all else is at 0 K. With the Fermi level less than 0.86 eV above the valence-band top its energy is below zero, so it would form until it had pushed the Fermi level back. No growth is in equilibrium with so unstable a crystal. Its own atoms' chemical potentials are on average 0.06 eV higher than those that are used, and one element's may be many times that, which would shift the formation energies, but not the levels.", "The remaining notes are on the crystal's structure and ground state.", "Without spin–orbit coupling, a wide gap in r²SCAN of an oxide of Bi is typically within about 10% of the measured edge of absorption."]}, "run_times": {"this_property": ["Our DFT code, r²SCAN single point, 6 runs: from 14 s (20 atoms, 54 k-points) to 72 s (60 atoms, 1 k-point, spin-polarised) on 4 vCPUs (Intel Xeon), summing to 4.1 min.", "Our DFT code, HSE06 single point with band energies (20 atoms, 54 k-points, bands at 3 k-points): 2.9 min on 16 vCPUs (AMD EPYC).", "Our DFT code, r²SCAN single point with band energies, 2 runs (20 atoms, 81 k-points): 11 s (bands at 4 k-points) and 35 s (bands at 13 k-points) on 4 vCPUs (Intel Xeon).", "Our DFT code, r²SCAN DFPT Γ-point phonons, permittivity and Born charges with their ground state (20 atoms, 54 k-points, further k-points of its own for the field's response): 74 s on 16 vCPUs (AMD EPYC).", "pydefect, finite-size charge corrections, 13 runs: 2 to 3 s each on 4 vCPUs, summing to 29 s.", "Its runs, timed or not, include those on the perfect crystal, and any on an element, but not those behind its hull of competing phases."]}}